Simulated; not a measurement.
{"formula": "CaYON", "space_group": "P4/mmm", "property": "infrared spectrum", "method": {"name": "r²SCAN, from the harmonic vibrations at Γ and the Born charges", "program": "dft", "known_error": "In our tests of r²SCAN on 200 measured infrared and Raman lines of 41 crystals, half of the frequencies were within 1.6% and nine in ten within 7%, soft ones worst, but no intensity was compared with a measurement."}, "notes": ["Only a few kinds of bond are examined in naming a mode's motion, so it may also stretch others.", "The lines are at their harmonic, transverse frequencies. Stability away from Γ wasn't calculated. Intensities are areas, averaged over directions and for a mole of the formula as it's written. A relative one has the largest as 100. Brackets give the direction of the field that is absorbed. Only the main shares of the kinetic energy are given.", "The remaining notes are on the crystal's structure and ground state.", "The gap in r²SCAN is typically 20 to 30% too narrow, by our tests."], "values": {"infrared_active_lines": 6, "strongest_line_cm-1": 226, "its_intensity_km_per_mol": 2876, "total_intensity_km_per_mol": 5555, "highest_polar_longitudinal_frequency_cm-1": 571, "lines": [{"frequency_cm-1": 182, "symmetry": "Eu (⊥ c)", "relative_intensity": 38, "raman_active": false, "kinetic_energy": "Y 44%, Ca 32%, N 17%", "motion": "stretches Y–N"}, {"frequency_cm-1": 182, "symmetry": "A2u (∥ c)", "relative_intensity": 30, "raman_active": false, "kinetic_energy": "O 56%, Y 32%"}, {"frequency_cm-1": 226, "symmetry": "Eu (⊥ c)", "relative_intensity": 100, "raman_active": false, "kinetic_energy": "N 64%, Ca 34%", "motion": "stretches Y–N"}, {"frequency_cm-1": 312, "symmetry": "Eu (⊥ c)", "relative_intensity": 5, "raman_active": false, "kinetic_energy": "O 81%", "motion": "stretches Ca–O"}, {"frequency_cm-1": 318, "symmetry": "A2u (∥ c)", "relative_intensity": 18, "raman_active": false, "kinetic_energy": "Ca 71%"}, {"frequency_cm-1": 437, "symmetry": "A2u (∥ c)", "relative_intensity": 3, "raman_active": false, "kinetic_energy": "N 73%, O 24%"}]}, "structure": {"cell": {"a": 3.424, "c": 4.867}, "sites": [["Ca", "1a", 0, 0, 0], ["Y", "1d", 0.5, 0.5, 0.5], ["O", "1c", 0.5, 0.5, 0], ["N", "1b", 0, 0, 0.5]], "relaxed_in": "r²SCAN", "starting_structure": "a calculated one from the Open Quantum Materials Database"}, "ground_state": {"method": "r²SCAN", "program": "dft", "energy_above_hull_meV_per_atom": 51, "magnetic_order": "none"}, "notes_on_the_results": {"notes": ["By symmetry, the optical modes are 3A2u + 3Eu, seen in infrared spectra alone.", "The Born charges, as means over directions and each element's atoms, are 2.39 for Ca, 4.10 for Y, −2.58 for O and −3.91 for N. A line's dipole needn't follow from the mean Born charges, since their principal values run from −4.47 to −2.77 for N."]}, "run_times": {"this_property": ["r²SCAN DFPT Γ-point phonons, permittivity and Born charges with their ground state (4 atoms, 392 k-points, 1,521-point k-mesh for the density and further k-points of its own for the field's response): 41 s on 4 vCPUs (Intel Xeon)."]}}